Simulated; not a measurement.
{"material": "β-Al₀.₂₅In₀.₅Ga₁.₂₅O₃/β-In₀.₂₅Ga₁.₇₅O₃ on β-In₀.₂₅Ga₁.₇₅O₃(−201)", "family": "junctions of β-Ga₂O₃'s alloys", "design": {"substrate": "beta-In0.25Ga1.75O3", "face": "-201", "first": "beta-Al0.25In0.5Ga1.25O3", "second": "beta-In0.25Ga1.75O3"}, "junction": "β-Al₀.₂₅In₀.₅Ga₁.₂₅O₃/β-In₀.₂₅Ga₁.₇₅O₃ on β-In₀.₂₅Ga₁.₇₅O₃(−201)", "structure": "β-gallia", "substrate": "β-In₀.₂₅Ga₁.₇₅O₃", "face": "(−201)", "method": {"program": "dft", "version": "0.2.0 for most permittivities and relaxations of superlattices", "settings": "PAW at 520 eV. Each layer is relaxed in r²SCAN as a strained bulk crystal. Its band edges are those of a dielectric-dependent hybrid, which is PBE0 with its share of exact exchange set once to the inverse of the layer's electronic permittivity in r²SCAN. r²SCAN adds the shifts from a finer k-mesh and from spin–orbit coupling. The potentials at the atoms of an r²SCAN superlattice line up the two layers, whose middles are held while the interfaces relax, and the barriers are the mean of its two interfaces'."}, "check_against_measurements": {"summary": "The barrier for electrons was compared with 10 measured junctions of β-(Al,Ga)₂O₃ on β-Ga₂O₃ (Bhuiyan et al., 2020, 2021 and 2023; Wakabayashi et al., 2018), each a valence offset from photoemission plus measured gaps, with up to 52% Al, which was rounded to eighths. Its mean error was 0.07 eV in a value and 0.12 eV in a change between two junctions, but nine of the ten come from one laboratory and are uncertain by 0.15 to 0.2 eV, and four are on (100), which isn't offered here since its calculated value depends by up to 0.2 eV on where the alloy's cell is cut. The barrier for holes, on which the type of alignment rests, failed its check, and the face's effect, alloys with In or more Al, other substrates and the gaps are unchecked.", "properties": {"barrier for electrons": {"bar": "met", "least_change_taken_as_resolved": "0.2 eV"}}, "failed": {"barrier for holes": "an error in a change of 0.133 eV, against a bar of 0.06 and 0.125 for predicting no change"}}, "warnings": "An alloy is one small ordered cell, the interfaces are undoped, and the atoms don't vibrate. Whether a layer could be grown, or would relax its strain, separate or take another structure, is untested.", "definitions": "The barrier for electrons is the second layer's conduction edge less the first's, and that for holes is the first's valence edge less the second's. Of the four methods, the last is the result, and the only one that the check against measurements speaks of. The substrate only sets the lattice in the plane. Strain is positive under tension, against a lattice that in an alloy is interpolated linearly between calculated ones.", "barriers_from_the_first_layer_into_the_second_eV": {"r²SCAN": {"electrons": -0.097, "holes": 0.242}, "HSE06": {"electrons": -0.067, "holes": 0.252}, "dielectric-dependent hybrid": {"electrons": -0.087, "holes": 0.214}, "that hybrid with spin–orbit coupling": {"electrons": -0.087, "holes": 0.214}}, "calculated_alignment": "between straddling and staggered, as one barrier is under 0.1 eV", "layers": [{"material": "β-Al₀.₂₅In₀.₅Ga₁.₂₅O₃", "is_an_ordered_model_of_an_alloy": true, "strains_along_the_cell_vectors_in_the_plane_percent": [-1.26, -0.99], "principal_strains_in_the_plane_percent": [-1.26, -0.99], "strain_along_the_growth_percent": 1.2, "mean_bonds_A": {"In–O": 2.139, "Al–O": 1.967, "Ga–O": 2.018, "Ga–O in tetrahedra": 1.846}, "electronic_permittivity_r2scan": 3.73, "share_of_exact_exchange": 0.268, "orbitals_of_the_edges_r2scan": {"valence": {"O 2p": 0.984, "Ga 3d": 0.01}, "conduction": {"O 2s": 0.29, "O 2p": 0.055, "In 5s": 0.211, "In 5p": 0.007, "Al 3s": 0.04, "Ga 4s": 0.384, "Ga 4p": 0.011}}, "gap_eV": {"r²SCAN": 2.637, "HSE06": 3.729, "dielectric-dependent hybrid": 4.629, "that hybrid with spin–orbit coupling": 4.63}, "structure_before_relaxing_A": {"symbols": ["O", "O", "O", "O", "O", "O", "O", "O", "O", "O", "O", "O", "In", "Al", "In", "Ga", "Ga", "Ga", "Ga", "Ga"], "cell": [[14.995654, 0.0, 0.0], [0.0, 3.086, 0.0], [3.507346, 0.0, 4.781895]], "positions": [[3.355342, 0.0, 1.037671], [10.853169, 1.543, 1.037671], [13.292987, 0.0, 1.052017], [5.79516, 1.543, 1.052017], [8.367291, 0.0, 1.267202], [15.865118, 1.543, 1.267202], [10.135709, 0.0, 3.514693], [2.637882, 1.543, 3.514693], [5.210012, 0.0, 3.729878], [12.707839, 1.543, 3.729878], [15.147657, 0.0, 3.744224], [7.64983, 1.543, 3.744224], [5.119566, 0.0, 0.028691], [12.617393, 1.543, 0.028691], [13.383433, 0.0, 4.753204], [5.885606, 1.543, 4.753204], [14.996373, 0.0, 1.84103], [7.498546, 1.543, 1.84103], [3.506626, 0.0, 2.940866], [11.004453, 1.543, 2.940866]]}, "structure_after_relaxing_A": {"symbols": ["O", "O", "O", "O", "O", "O", "O", "O", "O", "O", "O", "O", "In", "Al", "In", "Ga", "Ga", "Ga", "Ga", "Ga"], "cell": [[14.995654, 0.0, 0.0], [0.0, 3.086, 0.0], [3.483713, 0.0, 4.806228]], "positions": [[3.190182, 0.0, 1.104936], [11.077299, 1.543, 1.018667], [13.370561, 0.0, 0.925258], [5.7878, 1.543, 1.205053], [8.289034, 0.0, 1.359993], [15.792212, 1.543, 1.302651], [10.231253, 0.0, 3.429836], [2.611338, 1.543, 3.562807], [5.067371, 0.0, 3.824009], [12.74252, 1.543, 3.575391], [15.308269, 0.0, 3.731025], [7.467333, 1.543, 3.765207], [5.084928, 0.0, 0.005585], [12.744107, 1.543, -0.023819], [13.418413, 0.0, 4.803941], [5.705219, 1.543, 4.837653], [14.96673, 0.0, 1.871808], [7.438108, 1.543, 1.921691], [3.420021, 0.0, 2.971258], [11.080974, 1.543, 2.869332]]}}, {"material": "β-In₀.₂₅Ga₁.₇₅O₃", "is_an_ordered_model_of_an_alloy": true, "strains_along_the_cell_vectors_in_the_plane_percent": [0.0, 0.0], "principal_strains_in_the_plane_percent": [-0.0, 0.0], "strain_along_the_growth_percent": 0.03, "mean_bonds_A": {"In–O": 2.142, "Ga–O": 2.011, "Ga–O in tetrahedra": 1.848}, "electronic_permittivity_r2scan": 3.82, "share_of_exact_exchange": 0.262, "orbitals_of_the_edges_r2scan": {"valence": {"O 2p": 0.982, "Ga 4p": 0.007, "Ga 3d": 0.006}, "conduction": {"O 2s": 0.308, "O 2p": 0.014, "In 5s": 0.106, "Ga 4s": 0.559, "Ga 4p": 0.011}}, "gap_eV": {"r²SCAN": 2.783, "HSE06": 3.915, "dielectric-dependent hybrid": 4.756, "that hybrid with spin–orbit coupling": 4.757}, "structure_before_relaxing_A": {"symbols": ["O", "O", "O", "O", "O", "O", "O", "O", "O", "O", "O", "O", "In", "Ga", "Ga", "Ga", "Ga", "Ga", "Ga", "Ga"], "cell": [[14.995654, 0.0, 0.0], [0.0, 3.086, 0.0], [3.46135, 0.0, 4.729733]], "positions": [[3.345361, 0.0, 1.026352], [10.843188, 1.543, 1.026352], [13.282868, 0.0, 1.040541], [5.785041, 1.543, 1.040541], [8.355102, 0.0, 1.253379], [15.852929, 1.543, 1.253379], [10.101902, 0.0, 3.476354], [2.604075, 1.543, 3.476354], [5.174136, 0.0, 3.689192], [12.671963, 1.543, 3.689192], [15.111643, 0.0, 3.703381], [7.613816, 1.543, 3.703381], [5.11929, 0.0, 0.028378], [12.617117, 1.543, 0.028378], [13.337713, 0.0, 4.701355], [5.839886, 1.543, 4.701355], [14.978665, 0.0, 1.820947], [7.480838, 1.543, 1.820947], [3.478339, 0.0, 2.908786], [10.976166, 1.543, 2.908786]]}, "structure_after_relaxing_A": {"symbols": ["O", "O", "O", "O", "O", "O", "O", "O", "O", "O", "O", "O", "In", "Ga", "Ga", "Ga", "Ga", "Ga", "Ga", "Ga"], "cell": [[14.995654, 0.0, 0.0], [0.0, 3.086, 0.0], [3.481851, 0.0, 4.731256]], "positions": [[3.206685, -0.0, 1.059394], [10.903146, 1.543, 0.997963], [13.280183, -0.0, 1.02944], [5.880425, 1.543, 1.167697], [8.443379, 0.0, 1.260191], [15.778235, 1.543, 1.264427], [10.295207, 0.0, 3.406928], [2.577216, 1.543, 3.489884], [5.056504, -0.0, 3.746156], [12.752542, 1.543, 3.714278], [15.132689, -0.0, 3.696684], [7.507068, 1.543, 3.657412], [5.129507, -0.0, -0.009239], [12.626587, 1.543, 0.000212], [13.410438, 0.0, 4.715072], [5.731563, 1.543, 4.720733], [14.944267, -0.0, 1.82943], [7.576245, 1.543, 1.7968], [3.408294, -0.0, 2.919248], [11.134867, 1.543, 2.84985]]}}], "superlattice": {"thicknesses_A": {"β-Al₀.₂₅In₀.₅Ga₁.₂₅O₃": 14.4, "β-In₀.₂₅Ga₁.₇₅O₃": 14.2}, "atoms_held": [1, 4, 7, 10, 13, 16, 19, 22, 25, 28, 31, 34, 37, 40, 43, 46, 49, 52, 55, 58, 61, 64, 67, 70, 73, 76, 79, 82, 85, 88, 91, 94, 97, 100, 103, 106, 109, 112, 115, 118], "structure_before_relaxing_A": {"symbols": ["O", "O", "O", "O", "O", "O", "O", "O", "O", "O", "O", "O", "O", "O", "O", "O", "O", "O", "O", "O", "O", "O", "O", "O", "O", "O", "O", "O", "O", "O", "O", "O", "O", "O", "O", "O", "In", "In", "In", "Al", "Al", "Al", "In", "In", "In", "Ga", "Ga", "Ga", "Ga", "Ga", "Ga", "Ga", "Ga", "Ga", "Ga", "Ga", "Ga", "Ga", "Ga", "Ga", "O", "O", "O", "O", "O", "O", "O", "O", "O", "O", "O", "O", "O", "O", "O", "O", "O", "O", "O", "O", "O", "O", "O", "O", "O", "O", "O", "O", "O", "O", "O", "O", "O", "O", "O", "O", "In", "In", "In", "Ga", "Ga", "Ga", "Ga", "Ga", "Ga", "Ga", "Ga", "Ga", "Ga", "Ga", "Ga", "Ga", "Ga", "Ga", "Ga", "Ga", "Ga", "Ga", "Ga", "Ga"], "cell": [[14.995654, 0.0, 0.0], [0.0, 3.086, 0.0], [5.901038, 0.0, 28.612452]], "positions": [[3.190182, 0.0, 1.104936], [6.673895, 0.0, 5.911164], [10.157608, 0.0, 10.717392], [11.077299, 1.543, 1.018667], [14.561012, 1.543, 5.824895], [3.049071, 1.543, 10.631123], [13.370561, 0.0, 0.925258], [1.85862, 0.0, 5.731486], [5.342333, 0.0, 10.537714], [5.7878, 1.543, 1.205053], [9.271513, 1.543, 6.011281], [12.755226, 1.543, 10.817509], [8.289034, 0.0, 1.359993], [11.772747, 0.0, 6.166221], [15.25646, 0.0, 10.972449], [0.796558, 1.543, 1.302651], [4.280271, 1.543, 6.108879], [7.763984, 1.543, 10.915107], [10.231253, 0.0, 3.429836], [13.714966, 0.0, 8.236064], [17.198679, 0.0, 13.042292], [2.611338, 1.543, 3.562807], [6.095051, 1.543, 8.369035], [9.578764, 1.543, 13.175263], [5.067371, 0.0, 3.824009], [8.551084, 0.0, 8.630237], [12.034797, 0.0, 13.436465], [12.74252, 1.543, 3.575391], [16.226233, 1.543, 8.381619], [4.714292, 1.543, 13.187847], [15.308269, 0.0, 3.731025], [3.796328, 0.0, 8.537253], [7.280041, 0.0, 13.343481], [7.467333, 1.543, 3.765207], [10.951046, 1.543, 8.571435], [14.434759, 1.543, 13.377663], [5.084928, 0.0, 0.005585], [8.568641, 0.0, 4.811813], [12.052354, 0.0, 9.618041], [18.645145, 1.543, 28.588633], [1.232166, 1.543, 4.782409], [4.715879, 1.543, 9.588637], [13.418413, 0.0, 4.803941], [16.902126, 0.0, 9.610169], [5.390185, 0.0, 14.416397], [5.705219, 1.543, 4.837653], [9.188932, 1.543, 9.643881], [12.672645, 1.543, 14.450109], [14.96673, 0.0, 1.871808], [3.454789, 0.0, 6.678036], [6.938502, 0.0, 11.484264], [7.438108, 1.543, 1.921691], [10.921821, 1.543, 6.727919], [14.405534, 1.543, 11.534147], [3.420021, 0.0, 2.971258], [6.903734, 0.0, 7.777486], [10.387447, 0.0, 12.583714], [11.080974, 1.543, 2.869332], [14.564687, 1.543, 7.67556], [3.052746, 1.543, 12.481788], [13.657824, 0.0, 15.478078], [17.139675, 0.0, 20.209334], [5.625872, 0.0, 24.94059], [6.358631, 1.543, 15.416647], [9.840482, 1.543, 20.147903], [13.322333, 1.543, 24.879159], [8.735668, 0.0, 15.448124], [12.217519, 0.0, 20.17938], [15.69937, 0.0, 24.910636], [16.331564, 1.543, 15.586381], [4.817761, 1.543, 20.317637], [8.299612, 1.543, 25.048893], [3.898864, 0.0, 15.678875], [7.380715, 0.0, 20.410131], [10.862566, 0.0, 25.141387], [11.23372, 1.543, 15.683111], [14.715571, 1.543, 20.414367], [18.197422, 1.543, 25.145623], [5.750692, 0.0, 17.825612], [9.232543, 0.0, 22.556868], [12.714394, 0.0, 27.288124], [13.028355, 1.543, 17.908568], [16.510206, 1.543, 22.639824], [19.992057, 1.543, 27.37108], [15.507643, 0.0, 18.16484], [18.989494, 0.0, 22.896096], [7.475691, 0.0, 27.627352], [8.208027, 1.543, 18.132962], [11.689878, 1.543, 22.864218], [15.171729, 1.543, 27.595474], [10.588174, 0.0, 18.115368], [14.070025, 0.0, 22.846624], [17.551876, 0.0, 27.57788], [17.958207, 1.543, 18.076096], [6.444404, 1.543, 22.807352], [9.926255, 1.543, 27.538608], [15.580646, 0.0, 14.409445], [4.066843, 0.0, 19.140701], [7.548694, 0.0, 23.871957], [8.082072, 1.543, 14.418896], [11.563923, 1.543, 19.150152], [15.045774, 1.543, 23.881408], [8.865923, 0.0, 19.133756], [12.347774, 0.0, 23.865012], [15.829625, 0.0, 28.596268], [16.182702, 1.543, 19.139417], [19.664553, 1.543, 23.870673], [8.15075, 1.543, 28.601929], [10.399752, 0.0, 16.248114], [13.881603, 0.0, 20.97937], [17.363454, 0.0, 25.710626], [18.027384, 1.543, 16.215484], [6.513581, 1.543, 20.94674], [9.995432, 1.543, 25.677996], [13.859433, 0.0, 17.337932], [17.341284, 0.0, 22.069188], [5.827481, 0.0, 26.800444], [6.590352, 1.543, 17.268534], [10.072203, 1.543, 21.99979], [13.554054, 1.543, 26.731046]]}, "structure_after_relaxing_A": {"symbols": ["O", "O", "O", "O", "O", "O", "O", "O", "O", "O", "O", "O", "O", "O", "O", "O", "O", "O", "O", "O", "O", "O", "O", "O", "O", "O", "O", "O", "O", "O", "O", "O", "O", "O", "O", "O", "In", "In", "In", "Al", "Al", "Al", "In", "In", "In", "Ga", "Ga", "Ga", "Ga", "Ga", "Ga", "Ga", "Ga", "Ga", "Ga", "Ga", "Ga", "Ga", "Ga", "Ga", "O", "O", "O", "O", "O", "O", "O", "O", "O", "O", "O", "O", "O", "O", "O", "O", "O", "O", "O", "O", "O", "O", "O", "O", "O", "O", "O", "O", "O", "O", "O", "O", "O", "O", "O", "O", "In", "In", "In", "Ga", "Ga", "Ga", "Ga", "Ga", "Ga", "Ga", "Ga", "Ga", "Ga", "Ga", "Ga", "Ga", "Ga", "Ga", "Ga", "Ga", "Ga", "Ga", "Ga", "Ga"], "cell": [[14.995654, 0.0, 0.0], [0.0, 3.086, 0.0], [5.901038, 0.0, 28.612452]], "positions": [[3.216126, 0.0, 1.100607], [6.673895, 0.0, 5.911164], [10.157635, 0.0, 10.692888], [10.962983, 1.543, 0.981512], [14.561012, 1.543, 5.824895], [3.047898, 1.543, 10.62165], [13.312586, -0.0, 0.960885], [1.85862, 0.0, 5.731486], [5.3279, 0.0, 10.526519], [5.904427, 1.543, 1.198493], [9.271513, 1.543, 6.011281], [12.731978, 1.543, 10.817563], [8.473738, 0.0, 1.295755], [11.772747, 0.0, 6.166221], [15.242908, 0.0, 10.95377], [0.784614, 1.543, 1.289058], [4.280271, 1.543, 6.108879], [7.764258, 1.543, 10.908751], [10.248125, -0.0, 3.459312], [13.714966, 0.0, 8.236064], [17.19604, 0.0, 13.013175], [2.606086, 1.543, 3.55652], [6.095051, 1.543, 8.369035], [9.635247, 1.543, 13.133287], [5.060989, -0.0, 3.827456], [8.551084, 0.0, 8.630237], [12.055961, 0.0, 13.411418], [12.725746, 1.543, 3.553427], [16.226233, 1.543, 8.381619], [4.712769, 1.543, 13.183848], [15.30414, 0.0, 3.725975], [3.796328, 0.0, 8.537253], [7.245271, 0.0, 13.303974], [7.499828, 1.543, 3.717473], [10.951046, 1.543, 8.571435], [14.434303, 1.543, 13.348789], [5.133459, -0.0, 0.029928], [8.568641, 0.0, 4.811813], [12.053696, 0.0, 9.595339], [18.551779, 1.543, 28.642276], [1.232166, 1.543, 4.782409], [4.705194, 1.543, 9.57023], [13.405001, 0.0, 4.782713], [16.902126, 0.0, 9.610169], [5.381056, -0.0, 14.419394], [5.711532, 1.543, 4.815902], [9.188932, 1.543, 9.643881], [12.682001, 1.543, 14.419217], [14.948266, -0.0, 1.864253], [3.454789, 0.0, 6.678036], [6.92416, 0.0, 11.447235], [7.593933, 1.543, 1.849826], [10.921821, 1.543, 6.727919], [14.392314, 1.543, 11.507258], [3.41668, -0.0, 2.972848], [6.903734, 0.0, 7.777486], [10.42935, 0.0, 12.536567], [11.052525, 1.543, 2.837838], [14.564687, 1.543, 7.67556], [3.059931, 1.543, 12.468078], [13.634398, -0.0, 15.482103], [17.139675, 0.0, 20.209334], [5.625762, -0.0, 24.962794], [6.485102, 1.543, 15.460506], [9.840482, 1.543, 20.147903], [13.329243, 1.543, 24.888914], [8.797257, 0.0, 15.40397], [12.217519, 0.0, 20.17938], [15.715248, -0.0, 24.922886], [16.216544, 1.543, 15.588555], [4.817761, 1.543, 20.317637], [8.317559, 1.543, 25.052072], [3.716385, -0.0, 15.736982], [7.380715, 0.0, 20.410131], [10.87125, -0.0, 25.153568], [11.248437, 1.543, 15.697941], [14.715571, 1.543, 20.414367], [18.19747, 1.543, 25.150103], [5.735387, 0.0, 17.801217], [9.232543, 0.0, 22.556868], [12.719112, -0.0, 27.311145], [13.035789, 1.543, 17.916361], [16.510206, 1.543, 22.639824], [19.942538, 1.543, 27.406474], [15.51602, 0.0, 18.162077], [18.989494, 0.0, 22.896096], [7.459032, -0.0, 27.653717], [8.226083, 1.543, 18.151163], [11.689878, 1.543, 22.864218], [15.182419, 1.543, 27.606109], [10.593157, -0.0, 18.121205], [14.070025, 0.0, 22.846624], [17.595442, -0.0, 27.613805], [17.930125, 1.543, 18.120748], [6.444404, 1.543, 22.807352], [9.93118, 1.543, 27.564873], [15.53538, 0.0, 14.381098], [4.066843, 0.0, 19.140701], [7.547607, -0.0, 23.893991], [8.183335, 1.543, 14.360806], [11.563923, 1.543, 19.150152], [15.056626, 1.543, 23.901008], [8.881645, -0.0, 19.156008], [12.347774, 0.0, 23.865012], [15.853149, 0.0, 28.59678], [16.17577, 1.543, 19.164468], [19.664553, 1.543, 23.870673], [8.142873, 1.543, 28.635738], [10.420498, 0.0, 16.256107], [13.881603, 0.0, 20.97937], [17.380492, -0.0, 25.744865], [17.872623, 1.543, 16.285147], [6.513581, 1.543, 20.94674], [10.006692, 1.543, 25.703559], [13.865162, 0.0, 17.33658], [17.341284, 0.0, 22.069188], [5.793503, -0.0, 26.843508], [6.61778, 1.543, 17.30693], [10.072203, 1.543, 21.99979], [13.555081, 1.543, 26.747461]]}}, "run_times": ["r²SCAN relaxation of a strained layer in the DFT code, 2 runs (20 atoms): 50 to 70 s each on 16 vCPUs (AMD EPYC, Intel Xeon).", "r²SCAN bands and permittivity of a strained layer in the DFT code, 2 runs (20 atoms): 94 to 117 s each on 16 vCPUs (Intel Xeon).", "r²SCAN, HSE06, dielectric-dependent hybrid and spin–orbit levels of a strained layer in the DFT code, 2 runs (20 atoms): 58 to 138 s each on 16 vCPUs (AMD EPYC, Intel Xeon).", "r²SCAN relaxation of the superlattice (120 atoms): 118 s on 16 vCPUs (Intel Xeon)."]}